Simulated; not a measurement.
{"formula": "Pb3Zr2TiO9", "space_group": "Cm", "property": "Seebeck coefficient against doping and temperature", "of": {"carriers": "electrons"}, "method": {"name": "Boltzmann equation at a constant relaxation time, on r²SCAN's bands with spin–orbit coupling", "program": "The DFT code and BoltzTraP2 26.3.1", "known_error": "In our only tests with gaps over 1 eV in r²SCAN, on three oxides and TiCoSb, whose gaps reach 2.2 eV, it fell short of all 14 measured coefficients, typically by a third. Our checks add no k-points between the lines that a note describes, so a value can occasionally be off by several times what they show, above all where many bands cross near an edge, as in a supercell."}, "notes": ["Each mass is that of one parabolic band with as many electrons and the same conductivity or Seebeck coefficient.", "The values without an axis are for grains of all orientations side by side. In so low a symmetry the axes are the conductivity's principal ones, which are found anew at each doping and temperature.", "While one sign of carrier conducts, the coefficient depends on how the relaxation time changes with energy, and not on its length. The second set of values has scattering in proportion to the density of states, which in doped crystals missed measurements by more, nearly always falling short, and sometimes had the wrong sign.", "The highest power factor is sought among the dopings of 10¹⁷ to 10²¹ per cm³ that give the coefficient the carriers' own sign, and leave the Fermi level within 0.5 eV of the gap.", "Doping only moves the Fermi level in the static crystal's bands, which is crude at 10²¹ per cm³. Phonon drag and polarons are left out, and whether the crystal can be so doped or so heated isn't calculated.", "The remaining notes are on the crystal's structure and ground state.", "In a wide-gap oxide of Ti, V, Nb, Ta, Mo or W, the gap in r²SCAN is typically 0 to 15% below the measured edge of absorption, by our tests.", "With spin–orbit coupling a gap in r²SCAN is usually too narrow, so it needn't be nearer the real one than the gap without."], "structure": {"cell": {"a": 5.96, "b": 5.84, "c": 12.179, "beta": 90.65}, "sites": [["Pb", "2a", 0, 0, 0], ["Pb", "2a", 0.0036, 0, 0.3425], ["Pb", "2a", 0.0024, 0, 0.6864], ["Zr", "2a", 0.4472, 0, 0.1843], ["Zr", "2a", 0.4486, 0, 0.5276], ["Ti", "2a", 0.4715, 0, 0.8564], ["O", "2a", 0.3997, 0, 0.0159], ["O", "2a", 0.403, 0, 0.7053], ["O", "2a", 0.4046, 0, 0.3602], ["O", "4b", 0.1586, 0.2517, 0.8633], ["O", "4b", 0.1656, 0.2363, 0.1965], ["O", "4b", 0.1679, 0.2369, 0.5393]], "relaxed_in": "r²SCAN", "starting_structure": "a calculated one from the Materials Project"}, "values": {"net_doping_per_cm3": [1e+18, 1e+19, 1e+20, 1e+21], "seebeck_coefficient_microvolt_per_K": {"300 K": [-495, -303, -149, -55], "600 K": [-630, -433, -247, -99], "900 K": [-699, -501, -307, -132]}, "seebeck_coefficient_with_scattering_by_density_of_states_microvolt_per_K": {"300 K": [-408, -215, -60, 15], "600 K": [-523, -326, -141, -11], "900 K": [-598, -400, -207, -45]}, "seebeck_coefficient_by_axis_microvolt_per_K": {"best conducting": {"300 K": [-481, -288, -128, -75], "600 K": [-591, -394, -206, -120], "900 K": [-721, -523, -328, -148]}, "second": {"300 K": [-508, -317, -163, -45], "600 K": [-655, -458, -271, -108], "900 K": [-655, -458, -266, -147]}, "third": {"300 K": [-518, -328, -178, -38], "600 K": [-667, -470, -281, -53], "900 K": [-725, -526, -328, -83]}}, "conductivity_over_relaxation_time_1e18_per_ohm_m_s": {"300 K": [0.035, 0.34, 3.1, 18], "600 K": [0.025, 0.24, 2.3, 15], "900 K": [0.017, 0.17, 1.6, 12]}, "conductivity_over_relaxation_time_by_axis_1e18_per_ohm_m_s": {"best conducting": {"300 K": [0.056, 0.55, 4.5, 22], "600 K": [0.032, 0.32, 2.8, 19], "900 K": [0.02, 0.2, 1.9, 16]}, "second": {"300 K": [0.03, 0.3, 2.9, 17], "600 K": [0.025, 0.25, 2.4, 14], "900 K": [0.018, 0.18, 1.7, 12]}, "third": {"300 K": [0.018, 0.18, 1.8, 14], "600 K": [0.017, 0.16, 1.6, 11], "900 K": [0.013, 0.13, 1.3, 8.7]}}, "fermi_level_above_the_conduction_band_bottom_eV": {"300 K": [-0.08, -0.02, 0.07, 0.2], "600 K": [-0.24, -0.12, 0.01, 0.18], "900 K": [-0.44, -0.26, -0.07, 0.14]}, "conductivity_mass_in_electron_masses": {"300 K": [0.81, 0.82, 0.91, 1.6], "600 K": [1.1, 1.2, 1.2, 1.9], "900 K": [1.7, 1.7, 1.7, 2.3]}, "seebeck_mass_in_electron_masses": {"300 K": [1.0, 1.0, 1.3, 1.9], "600 K": [1.4, 1.4, 1.5, 1.8], "900 K": [1.6, 1.6, 1.7, 1.7]}, "highest_power_factor_over_relaxation_time_1e10_W_per_m_K2_s": {"300 K": 7.5, "600 K": 18, "900 K": 23}, "doping_at_that_power_factor_per_cm3": {"300 K": 2e+20, "600 K": 4e+20, "900 K": 5e+20}, "seebeck_coefficient_at_that_power_factor_microvolt_per_K": {"300 K": -111, "600 K": -155, "900 K": -176}, "gap_of_these_bands_eV": 3.06}, "ground_state": {"method": "r²SCAN", "program": "dft", "energy_above_hull_meV_per_atom": 32, "magnetic_order": "none"}, "notes_on_the_results": {"notes": ["The bands have a gap of 3.06 eV, against a gap of 3.26 eV without spin–orbit coupling.", "The sums count the calculated bands' states within 1.2 eV of the band edges, with BoltzTraP2's limit on the Fermi function's argument (fd._FD_XMAX) set to 60. For the second set, our script finds the mean squared velocity at each energy in bins of 0.005 meV, on up to eight randomly shifted k-meshes.", "BoltzTraP2 interpolated the bands from 1,518 k-points that symmetry leaves distinct, and misses further points near the edges by about 1 meV. The crystal's lattice planes lie up to 12.2 Å apart, so each k-point near a band edge was put on a line of 16 across the zone, at right angles to those planes. As a check, the sums were repeated with lines of half as many, and with a Fourier series that is smoother from one line to the next, each time with other random shifts. That changes the given tables of Seebeck coefficients and conductivities by 1% or less, with a coefficient's size taken as at least 86 μV/K and at most 500."]}, "run_times": {"this_property": ["r²SCAN+SOC single point with band energies, 8 runs (15 atoms, 50 k-points): from 43 s (bands at 60 k-points) to 5.3 min (bands at 246 k-points) on 16 vCPUs, summing to 24 min.", "BoltzTraP2, band interpolation and Boltzmann transport, 3 runs (15 atoms, 26 bands): from 59 s (763 irreducible k-points) to 2.0 min (1,518 irreducible k-points) on 4 vCPUs (AMD EPYC), summing to 4.7 min.", "Together these used 6.7 vCPU-hours."]}}